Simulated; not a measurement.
{"formula": "AlSb", "space_group": "F-43m", "property": "an insulator's quasiparticle gap, as photoemission measures it", "method": {"name": "G₀W₀, starting from the crystal as relaxed in r²SCAN+rVV10", "program": "dft", "settings": {"start": "HSE06"}, "as_run": ["G₀W₀ from HSE06, by the DFT code, on the structure that r²SCAN+rVV10 relaxed in the DFT code, with the screening's full dependence on frequency and without spin–orbit coupling or phonons."], "by_quantity": ["band gap, least direct gap: G₀W₀ from HSE06"], "in_general": "One step of many-body perturbation theory corrects a starting functional's band edges for screened exchange and correlation. Excitons, phonons and spin–orbit coupling, which usually lower absorption edges, are left out. Started from r²SCAN it averaged 0.1 eV above 24 simple solids' measured gaps, and started from HSE06 0.3, scattering by 0.2. From r²SCAN, shallow filled d levels left gaps too narrow, by 1.4 eV in CuCl and 0.5 in ZnO, probably partly because our basis is incomplete. The DFT code calculates the quasiparticle levels. Our own scripts extrapolate them in plane waves and k-points, interpolate the corrections onto the crystal's denser bands, and for heavy atoms may estimate spin–orbit coupling from its effect in r²SCAN."}, "notes": ["G₀W₀ from HSE06, by the DFT code, on the structure that r²SCAN+rVV10 relaxed in the DFT code, with the screening's full dependence on frequency and without spin–orbit coupling or phonons."], "structure": {"cell": {"a": 6.159}, "sites": [["Al", "4a", 0, 0, 0], ["Sb", "4c", 0.25, 0.25, 0.25]], "relaxed_in": "r²SCAN+rVV10", "starting_structure": "a measured one from the Crystallography Open Database"}, "values": {"band_gap_by_G₀W₀_from_HSE06_in_eV": 2.09, "least_direct_gap_by_G₀W₀_from_HSE06_in_eV": 2.62, "excess_of_the_least_direct_gap_over_the_band_gap_by_G₀W₀_from_HSE06_in_eV": 0.53}, "notes_on_the_results": {"notes": ["Band gap by G₀W₀: 2.09 eV, indirect, from Γ to X. The least direct gap is 2.62 eV, at Γ.", "In HSE06, G₀W₀'s two edge states lie 1.78 eV apart. With bare exact exchange in place of HSE06's exchange and correlation they would lie 6.1 eV apart, so screening takes back 4.0 eV. The quasiparticles' weights Z are 0.79 at the top and 0.80 at the bottom.", "Convergence: 343 k-points, with the screening and the empty bands cut off at 100 eV, give an unconverged 1.93 eV. Extrapolating the mesh, from 128 and 343 points, changes that by +0.01 eV. Extrapolating the basis, by runs with harder PAW files and cutoffs of up to 600 eV on a coarser mesh, from r²SCAN, changes it by +0.15 eV. The numerical error is about ±0.06 eV, mostly from the basis.", "Spin–orbit coupling narrows r²SCAN's gap by 0.21 eV."], "on_the_method": {"caveats": ["The numerical error is about ±0.06 eV, mostly from the basis."], "uncertainty_of_the_calculation": {"band gap": "0.06 eV"}}}, "run_times": {"this_calculation": ["G₀W₀@HSE06 quasiparticle energies with their ground state, 2 runs (2 atoms, 142 bands, 100 eV screening cutoff): 47 s (128 k-points) and 2.9 min (7×7×7 k-mesh) on 4 vCPUs (Intel Xeon).", "G₀W₀@r²SCAN quasiparticle energies with their ground state, 4 runs (2 atoms, 2×2×2 k-mesh): from 2 s (142 bands, 100 eV screening cutoff) to 3.9 min (1,965 bands, 600 eV screening cutoff) on 4 vCPUs (Intel Xeon), summing to 5.7 min.", "r²SCAN+rVV10 single point with band energies (2 atoms, 6×6×6 k-mesh, bands at 19 k-points): 2 s on 4 vCPUs (Intel Xeon).", "r²SCAN single point, 2 runs (2 atoms): 1 s (6×6×6 k-mesh) and 1 s (9×9×9 k-mesh) on 4 vCPUs (Intel Xeon).", "r²SCAN single point with band energies, 3 runs (2 atoms, 6×6×6 k-mesh): from 1 s (bands at 1 k-point) to 2 s (bands at 19 k-points) on 4 vCPUs (Intel Xeon), summing to 5 s.", "r²SCAN+SOC single point with band energies (2 atoms, 6×6×6 k-mesh, with a search for the band edges over many further k-points): 7 s on 4 vCPUs (Intel Xeon).", "Together these used 38 vCPU-minutes."]}}